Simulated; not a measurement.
{"material": "amorphous La₀.₈Si₀.₂O₀.₉₇N₀.₄₂ on Si", "family": "amorphous insulators on silicon, germanium and other cubic channels", "design": {"channel": "Si", "host": "La", "guest": "Si", "share": 0.2, "nitrogen": 0.3}, "what": "one cell of amorphous La₀.₈Si₀.₂O₀.₉₇N₀.₄₂", "formula": "La33N17O40Si8", "method": "Quenched from the melt with the learned potential PET-MAD, which also gave the vibrations, and relaxed with its cell in r²SCAN (our DFT code). The gap with vibrations is from one snapshot, so its difference from the gap at rest is noisy. A gap is at Γ. It passes over one filled level for every 20 anions, and up to as many empty ones that are spread over fewer than ten atoms. The optical permittivity is from r²SCAN in VASP.", "check_against_measurements": {"summary": "This method failed its check, against internal photoemission from one group on 12 channels and photoemission from seven groups on silicon. Between channels, a change in the insulator's conduction edge over the channel's valence edge was 0.68 eV off (root mean square), where 0.5 was allowed and predicting no change gives 0.70. A change of insulator was 0.69 eV off for electrons, against 0.64, and 0.87 for holes, against 0.92. Without silica, both were about twice as far off as predicting no change. Against internal photoemission, the conduction edges of insulators other than silica lay 0.5 eV too low on silicon, on average, and 0.5 eV too high on germanium. Barriers for holes were 0.7 eV too high on average, and Al₂O₃'s and HfO₂'s on silicon 0.9 to 2.3 eV too high. Nine of the alloy channels weren't compared, SiGe among them. The channel's gap, which the barrier for electrons subtracts, is unchecked, as are the density, the permittivity and the bonds.", "properties": {}}, "caveats": ["By our own rule, a cell is partly crystallised if its cations' strongest Bragg peak is over half a perfect crystal's. Glassy ones have 0.15 to 0.4 of it, and some lie between.", "The hybrid's gaps of these glasses can miss those of real films by about 2 eV either way. Silica's is 9.9 eV against a measured 8.9 (Afanas'ev and Stesmans, 2000)."], "quench_ps": 13.8, "partly_crystallised": false, "density_g_cm3": 5.788, "optical_permittivity_zz": 4.623, "gap_ev": {"r2scan": 2.713, "hse06": 3.473, "dielectric_dependent_pbe0": 3.952, "dielectric_dependent_pbe0_with_vibrations": 3.798}, "cations": {"La": {"anions_around": 6.333, "median_bond_angstrom": 2.517}, "Si": {"anions_around": 4.0, "median_bond_angstrom": 1.684}}, "largest_force_left_ev_angstrom": 0.034, "structure_from_learned_potential": {"lattice_angstrom": [[11.742, 0.0, 0.0], [0.0, 11.742, 0.0], [0.0, 0.0, 11.742]], "sites_fractional": [["La", 0.5701, 0.9521, 0.4381], ["La", 0.3482, 0.6672, 0.9221], ["La", 0.0695, 0.2431, 0.6296], ["La", 0.6176, 0.1008, 0.1478], ["La", 0.7046, 0.4102, 0.1397], ["O", 0.521, 0.4666, 0.3746], ["N", 0.754, 0.8059, 0.3851], ["La", 0.5002, 0.9436, 0.8997], ["O", 0.7433, 0.5935, 0.8177], ["O", 0.5609, 0.5476, 0.0424], ["N", 0.195, 0.2704, 0.1412], ["N", 0.4758, 0.2979, 0.8412], ["O", 0.8963, 0.1259, 0.7465], ["La", 0.1045, 0.5495, 0.5103], ["O", 0.19, 0.7211, 0.5941], ["O", 0.98, 0.5928, 0.7055], ["O", 0.9404, 0.8432, 0.5249], ["O", 0.7684, 0.6991, 0.5857], ["La", 0.3469, 0.9456, 0.1952], ["N", 0.8874, 0.8855, 0.8219], ["Si", 0.8309, 0.1455, 0.2756], ["O", 0.434, 0.8013, 0.0404], ["La", 0.0463, 0.7875, 0.7094], ["N", 0.1462, 0.4344, 0.6809], ["La", 0.7065, 0.7923, 0.7605], ["O", 0.4677, 0.685, 0.51], ["La", 0.8088, 0.481, 0.6418], ["La", 0.4227, 0.5194, 0.2014], ["N", 0.5045, 0.7062, 0.2823], ["O", 0.3754, 0.8577, 0.4125], ["O", 0.3224, 0.4558, 0.0204], ["O", 0.1276, 0.7824, 0.2677], ["N", 0.8946, 0.4074, 0.0562], ["Si", 0.6065, 0.2364, 0.8542], ["N", 0.2133, 0.804, 0.854], ["La", 0.7485, 0.1254, 0.6153], ["La", 0.61, 0.7322, 0.1117], ["Si", 0.4049, 0.7227, 0.3864], ["O", 0.7004, 0.9034, 0.1819], ["O", 0.0867, 0.5639, 0.2765], ["La", 0.4157, 0.1683, 0.6707], ["O", 0.7048, 0.3173, 0.7904], ["O", 0.6027, 0.4877, 0.6134], ["Si", 0.7848, 0.9158, 0.2947], ["La", 0.122, 0.4475, 0.0967], ["La", 0.2746, 0.391, 0.8297], ["La", 0.0687, 0.1135, 0.1384], ["La", 0.3523, 0.8024, 0.6523], ["O", 0.9268, 0.7276, 0.0701], ["N", 0.994, 0.0662, 0.9413], ["La", 0.3806, 0.2546, 0.0505], ["O", 0.6078, 0.1112, 0.7913], ["O", 0.1904, 0.958, 0.0639], ["N", 0.1006, 0.533, 0.9038], ["O", 0.3876, 0.2956, 0.5072], ["O", 0.66, 0.2338, 0.986], ["La", 0.2306, 0.2319, 0.3717], ["La", 0.652, 0.6161, 0.4176], ["Si", 0.0521, 0.4904, 0.7729], ["N", 0.1061, 0.3547, 0.454], ["O", 0.4919, 0.7583, 0.7952], ["O", 0.2354, 0.2035, 0.77], ["O", 0.0713, 0.9932, 0.7289], ["O", 0.491, 0.0781, 0.3005], ["La", 0.4138, 0.4889, 0.5528], ["La", 0.893, 0.5721, 0.9445], ["La", 0.9138, 0.6847, 0.2781], ["Si", 0.9564, 0.0142, 0.8092], ["O", 0.8996, 0.544, 0.4502], ["N", 0.7169, 0.9221, 0.5924], ["O", 0.3754, 0.9857, 0.7343], ["O", 0.7418, 0.59, 0.2307], ["N", 0.7508, 0.0445, 0.3496], ["N", 0.2932, 0.6273, 0.3646], ["O", 0.2394, 0.6425, 0.135], ["O", 0.39, 0.5369, 0.7551], ["N", 0.4418, 0.0594, 0.0506], ["La", 0.5717, 0.4922, 0.8241], ["La", 0.9238, 0.355, 0.3746], ["La", 0.1188, 0.7845, 0.0376], ["La", 0.8696, 0.2523, 0.9234], ["N", 0.7459, 0.2679, 0.2807], ["O", 0.6735, 0.863, 0.9545], ["O", 0.9436, 0.3984, 0.794], ["O", 0.1983, 0.0451, 0.2827], ["N", 0.969, 0.1525, 0.3209], ["O", 0.5647, 0.1258, 0.5356], ["La", 0.5536, 0.2646, 0.3826], ["La", 0.8499, 0.921, 0.0257], ["O", 0.8347, 0.1089, 0.1339], ["La", 0.0639, 0.9776, 0.4088], ["Si", 0.191, 0.6595, 0.2677], ["La", 0.2114, 0.0198, 0.867], ["Si", 0.801, 0.8238, 0.5247], ["O", 0.5045, 0.3173, 0.1866], ["O", 0.9154, 0.8977, 0.2478], ["O", 0.1606, 0.1134, 0.5124], ["O", 0.8588, 0.3, 0.5564]]}, "structure_after_r2scan": {"lattice_angstrom": [[11.92, 0.01, 0.023], [0.01, 11.63, 0.108], [0.023, 0.108, 11.771]], "sites_fractional": [["La", 0.5704, 0.9473, 0.4397], ["La", 0.3515, 0.6671, 0.9397], ["La", 0.0676, 0.238, 0.6335], ["La", 0.6156, 0.0993, 0.1422], ["La", 0.7057, 0.4108, 0.1387], ["O", 0.5209, 0.461, 0.3755], ["N", 0.7517, 0.8043, 0.3905], ["La", 0.5002, 0.9437, 0.9005], ["O", 0.7447, 0.5928, 0.822], ["O", 0.5549, 0.5505, 0.0495], ["N", 0.1983, 0.2756, 0.135], ["N", 0.4759, 0.3119, 0.8315], ["O", 0.8897, 0.1178, 0.7488], ["La", 0.1039, 0.5485, 0.5102], ["O", 0.1928, 0.7224, 0.5965], ["O", 0.98, 0.592, 0.7025], ["O", 0.9399, 0.8378, 0.5244], ["O", 0.7683, 0.695, 0.591], ["La", 0.3467, 0.9506, 0.1951], ["N", 0.8988, 0.8772, 0.8324], ["Si", 0.8275, 0.1465, 0.2724], ["O", 0.4338, 0.8071, 0.0491], ["La", 0.0513, 0.787, 0.7101], ["N", 0.1429, 0.4308, 0.6801], ["La", 0.7171, 0.7957, 0.7683], ["O", 0.4668, 0.6891, 0.5076], ["La", 0.8094, 0.4797, 0.6447], ["La", 0.4237, 0.5154, 0.2049], ["N", 0.5073, 0.6971, 0.2819], ["O", 0.3791, 0.8591, 0.3939], ["O", 0.3216, 0.4645, 0.0139], ["O", 0.1305, 0.7856, 0.2711], ["N", 0.8902, 0.405, 0.0538], ["Si", 0.6038, 0.2472, 0.8468], ["N", 0.2191, 0.8023, 0.8573], ["La", 0.7448, 0.1278, 0.6187], ["La", 0.6106, 0.7319, 0.1135], ["Si", 0.4064, 0.722, 0.3821], ["O", 0.7021, 0.8996, 0.1848], ["O", 0.0888, 0.5658, 0.2786], ["La", 0.4177, 0.1647, 0.6707], ["O", 0.7055, 0.3215, 0.7823], ["O", 0.6012, 0.4943, 0.6102], ["Si", 0.7826, 0.9144, 0.298], ["La", 0.1248, 0.4513, 0.0939], ["La", 0.2758, 0.399, 0.8217], ["La", 0.0696, 0.1209, 0.1348], ["La", 0.3566, 0.7806, 0.6678], ["O", 0.9296, 0.7248, 0.0762], ["N", 0.9923, 0.0691, 0.9434], ["La", 0.3843, 0.2608, 0.0418], ["O", 0.6004, 0.1191, 0.7876], ["O", 0.1897, 0.9624, 0.0615], ["N", 0.0958, 0.5282, 0.9008], ["O", 0.3858, 0.2907, 0.5045], ["O", 0.6538, 0.2391, 0.9795], ["La", 0.2262, 0.2298, 0.3749], ["La", 0.651, 0.6136, 0.4197], ["Si", 0.049, 0.4868, 0.771], ["N", 0.1039, 0.3538, 0.4554], ["O", 0.5076, 0.7442, 0.8131], ["O", 0.2423, 0.204, 0.7713], ["O", 0.0708, 0.9964, 0.732], ["O", 0.4932, 0.0708, 0.2981], ["La", 0.4131, 0.485, 0.5458], ["La", 0.896, 0.5728, 0.9464], ["La", 0.914, 0.6813, 0.2825], ["Si", 0.9581, 0.0118, 0.8146], ["O", 0.9015, 0.5429, 0.4496], ["N", 0.7235, 0.9211, 0.598], ["O", 0.3794, 0.9769, 0.7324], ["O", 0.7434, 0.5893, 0.232], ["N", 0.748, 0.045, 0.3473], ["N", 0.2953, 0.6259, 0.3646], ["O", 0.2395, 0.6457, 0.1369], ["O", 0.3814, 0.5548, 0.7417], ["N", 0.4426, 0.0654, 0.0456], ["La", 0.5657, 0.5127, 0.8126], ["La", 0.9228, 0.3519, 0.3766], ["La", 0.1168, 0.7899, 0.0398], ["La", 0.8629, 0.2504, 0.9222], ["N", 0.7448, 0.2706, 0.2813], ["O", 0.6763, 0.8799, 0.9572], ["O", 0.9428, 0.3935, 0.7908], ["O", 0.1946, 0.0474, 0.2811], ["N", 0.9651, 0.1515, 0.3141], ["O", 0.5633, 0.1211, 0.5342], ["La", 0.5538, 0.2575, 0.3782], ["La", 0.8518, 0.9214, 0.0333], ["O", 0.8285, 0.1129, 0.1306], ["La", 0.0607, 0.9729, 0.4026], ["Si", 0.1925, 0.6609, 0.2699], ["La", 0.2145, 0.018, 0.8637], ["Si", 0.8019, 0.82, 0.528], ["O", 0.5029, 0.3136, 0.1845], ["O", 0.9122, 0.8958, 0.2523], ["O", 0.1521, 0.1089, 0.5118], ["O", 0.8595, 0.2965, 0.5578]]}, "run_times": ["r²SCAN and HSE06 on the channel's crystal in our DFT code (8 atoms): 26 s on 16 vCPUs (Intel Xeon).", "melt, quench and vibrations of the glass with PET-MAD, 6 runs (98 atoms): 1,778 to 2,466 s each on 4 vCPUs (AMD EPYC).", "r²SCAN relaxation of the glass in our DFT code, 6 runs (98 atoms): 191 to 949 s each on 16 vCPUs (AMD EPYC, Intel Xeon).", "levels of the glass in our DFT code, once with HSE06 and twice with dielectric-dependent PBE0, 6 runs (98 atoms): 305 to 619 s each on 16 vCPUs (AMD EPYC, Intel Xeon).", "melt and quench of the insulator on the channel with PET-MAD, 10 runs (212 atoms): 501 to 1,401 s each on 16 vCPUs (AMD EPYC, Intel Xeon).", "r²SCAN relaxation of the stack in our DFT code, 10 runs (212 atoms): 204 to 372 s each on 16 vCPUs (AMD EPYC, Intel Xeon)."]}